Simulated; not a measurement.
{"formula": "AlPS4", "space_group": "I-4", "property": "band gap", "method": {"name": "HSE06, without phonons or spin–orbit coupling, but for the values that name the coupling", "program": "dft", "known_error": "In our tests on 150 semiconductors to which it gave 1 to 4 eV, HSE06 missed the measured gap by 0.3 eV on average, and was up to about 1 eV too narrow in ionic ones."}, "notes": ["Coordinates of k are in the reciprocal axes of the conventional cell."], "values": {"band_gap_eV": 3.5, "gap_type": "indirect", "valence_top_at": "zone-boundary point k = (0.5, 0.5, 0)", "conduction_bottom_at": "zone-boundary point k = (0, 0, 1)", "least_direct_gap_eV": 3.77, "least_direct_gap_at": "zone-boundary point k = (0, 0, 1)", "band_gap_with_spin_orbit_eV": 3.49}, "structure": {"cell": {"a": 5.605, "c": 8.714}, "sites": [["Al", "2a", 0, 0, 0], ["P", "2c", 0, 0.5, 0.25], ["S", "8g", 0.221, 0.2802, 0.374]], "relaxed_in": "r²SCAN", "starting_structure": "a calculated one from the Open Quantum Materials Database"}, "ground_state": {"method": "r²SCAN", "program": "dft", "energy_above_hull_meV_per_atom": 15, "band_gap_eV": 2.76, "magnetic_order": "none"}, "notes_on_the_results": {"notes": ["The gap with spin–orbit coupling is HSE06's, less the 0.01 eV that the coupling takes from the gap in r²SCAN on this structure.", "The remaining notes are on the crystal's structure and ground state.", "The crystal lies 15 meV per atom above another structure of this formula, one from the Materials Project in space group P-42c."]}, "run_times": {"this_property": ["HSE06 single point with band energies (6 atoms, 4×4×4 k-mesh, bands at 1 k-point): 5 s on 16 vCPUs (AMD EPYC).", "r²SCAN+SOC single point with band energies (6 atoms, 4×4×4 k-mesh, with a search for the band edges over many further k-points): 28 s on 16 vCPUs (Intel Xeon).", "Together these used 8.8 vCPU-minutes.", "Of these, the runs added for a study of the band edges with spin–orbit coupling (methods run: r²SCAN+SOC) used 7.5 vCPU-minutes.", "A calculation may also rest on runs that weren't added for it."]}}